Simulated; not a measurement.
{"formula": "MnN4H8Cl2", "space_group": "C2/m", "property": "Bader charges", "method": {"name": "r²SCAN+rVV10, with Bader's analysis of the density", "program": "our DFT code", "known_error": "In our tests on over 100 crystals, our DFT code's and VASP's mean charges of an element differed by 0.01 e in the median, and by about 0.3 e at most, in perchlorates, where our DFT code's match a calculation with all the electrons."}, "notes": ["A Bader charge is not an oxidation state: in a salt it's usually smaller, and in an alloy it also counts how the atoms share the space.", "Our own script averages the atoms' charges, and gives any maximum of the density on a bond between two like atoms of a non-metal or metalloid to those atoms.", "The remaining notes are on the crystal's structure and ground state.", "Without a U, the gap in r²SCAN+rVV10 of a compound with moments on an open d shell can be several times too narrow.", "r²SCAN+rVV10 can choose the wrong magnetic order, or give one to a crystal that really has none."], "structure": {"cell": {"a": 8.927, "b": 7.96, "c": 4.25, "beta": 107.17}, "sites": [["Mn", "2a", 0, 0, 0], ["N", "8j", 0.0518, 0.1982, 0.3979], ["H", "8j", 0.0531, 0.3151, 0.2993], ["H", "8j", 0.1607, 0.1749, 0.5547], ["Cl", "4i", 0.2896, 0, 0.0265]], "relaxed_in": "r²SCAN+rVV10", "starting_structure": "a measured one from the Crystallography Open Database"}, "values": {"mean_charges_e": {"Mn": 1.45, "N": -0.82, "H": 0.42, "Cl": -0.77}, "mean_basin_volumes_Å3": {"Mn": 10.8, "N": 11.8, "H": 3.2, "Cl": 30.3}}, "ground_state": {"method": "r²SCAN+rVV10", "program": "our DFT code", "energy_above_hull_meV_per_atom": 145, "magnetic_order": "antiferromagnetic"}, "run_times": {"this_property": ["Our DFT code, r²SCAN+rVV10 single point with Bader charges (30 atoms, 160 k-points, spin-polarised): 55 s on 16 vCPUs (AMD EPYC)."]}}